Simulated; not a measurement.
{"formula": "CrV5O12", "space_group": "C2", "property": "orbital make-up of the electronic states", "method": {"name": "r²SCAN+U (U = 1 eV on Cr and 1 eV on V), with Löwdin's projections of the states", "program": "our DFT code", "known_error": "In our tests on eleven compounds of Cr to Ni, VASP's U, which acts on other orbitals than our DFT code's, gave the d states 1 to 9 points more of the valence edge, in one made the lowest empty state another band's, and moved the d states' centre up by up to 0.4 eV and the anion's p down by up to 0.6 in the five where those were compared, while another choice of orbitals often changes a share by 10 to 60% of itself."}, "notes": ["Our DFT code projects the states on free atoms' orbitals, made orthogonal by Löwdin's method, and our own script averages over energy, so counts and shares are approximate.", "A shell's centre is the mean energy of the middle 80% of its filled states, over all its element's atoms, and its marks are the means around their 10% and 90% points. Its count includes its share of the bonds, so a formally empty shell has one too.", "What a shell has below the lowest energy that is counted, as in the 2s bands of N, O and F, is left out, so its count can be short.", "Energies are from the valence-band top, and states are counted down to −12 eV. A shell may have gaps between its marks, so its centre is a mean and needn't be a level. Weight in a distant band can pull a mark far out, and the centre too.", "The U lowers the filled states of the shell that it acts on and raises the empty ones, so these figures depend on its size.", "The shares of the highest filled and the lowest empty state are means over any states that are degenerate with them. Those within 0.3 eV can differ, since a flatter band nearby can outweigh that state.", "The rest of the states lies in shells that aren't named, such as most elements' outer s, or in no orbital, as between the atoms. Most metals' empty p shells aren't projected on, so their neighbours' counts and shares take in part of that weight.", "The remaining notes are on the crystal's structure and ground state.", "In our tests on oxides, the gap in r²SCAN with a U missed measured ones by 0.5 eV on average, and was about as often too wide as too narrow.", "r²SCAN+U can choose the wrong magnetic order, or give one to a crystal that really has none."], "caution": "The crystal's structure or ground state is in some doubt; see the notes after the results.", "values": {"filled_shells": {"Cr 3d": {"electrons_per_atom": 4.0, "centre_eV": -3.05, "lower_mark_eV": -6.0, "upper_mark_eV": -1.1}, "V 3d": {"electrons_per_atom": 3.0, "centre_eV": -4.0, "lower_mark_eV": -6.0, "upper_mark_eV": -0.2}, "O 2p": {"electrons_per_atom": 4.8, "centre_eV": -4.13, "lower_mark_eV": -5.9, "upper_mark_eV": -2.3}}, "shares_within_0.3_eV_of_the_valence_band_top_percent": {"V 3d": 78, "O 2p": 19, "Cr 3d": 2, "the rest": 2}, "shares_within_0.3_eV_of_the_conduction_band_bottom_percent": {"V 3d": 78, "O 2p": 12, "Cr 3d": 6, "the rest": 4}, "shares_of_the_highest_filled_state_percent": {"V 3d": 80, "O 2p": 17, "Cr 3d": 1, "the rest": 2}, "shares_of_the_lowest_empty_state_percent": {"V 3d": 87, "O 2p": 6, "Cr 3d": 2, "the rest": 5}, "other_spins_edge_below_the_valence_band_top_eV": 1.99, "other_spins_edge_above_the_conduction_band_bottom_eV": 0.7, "top_and_bottom_have_opposite_spins": false}, "structure": {"cell": {"a": 10.219, "b": 8.973, "c": 5.443, "beta": 110.25}, "sites": [["Cr", "2a", 0, 0.0005, 0], ["V", "2b", 0, 0.1624, 0.5], ["V", "4c", 0.208, 0.679, 0.0279], ["V", "4c", 0.2185, 0.4689, 0.5635], ["O", "4c", 0.098, 0.0096, 0.3818], ["O", "4c", 0.113, 0.1573, 0.8954], ["O", "4c", 0.1307, 0.3087, 0.4647], ["O", "4c", 0.1368, 0.6076, 0.721], ["O", "4c", 0.1585, 0.5757, 0.2379], ["O", "4c", 0.1641, 0.8668, 0.0492]], "relaxed_in": "r²SCAN+U (U = 1 eV on Cr and 1 eV on V)", "starting_structure": "a calculated one from the Alexandria database"}, "ground_state": {"method": "r²SCAN+U", "program": "our DFT code", "energy_above_hull_meV_per_atom": 59, "magnetic_order": "ferromagnetic"}, "notes_on_the_results": {"notes": ["The remaining notes are on the crystal's structure and ground state.", "The electrons with a U may settle in several states, and this is the lowest that a search found in this cell."]}, "run_times": {"this_property": ["Our DFT code, r²SCAN+U single point with density of states (18 atoms, 80 k-points, 891-point k-mesh for the density of states, spin-polarised): 2.5 min on 16 vCPUs (AMD EPYC)."]}}